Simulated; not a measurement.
{"formula": "AuPF6", "space_group": "Fm-3m", "property": "refractive index and optical absorption", "method": {"name": "r²SCAN by independent particles, moved to HSE06's gap, without excitons, local fields, phonons or spin–orbit coupling", "program": "dft", "known_error": "In our tests on 54 crystals with direct gaps over 1.2 eV, it missed the refractive index measured below the gap by 3% on average, while Abbe numbers were about a quarter too high, and absorption near the edge was often only half the measured."}, "notes": ["If p, d or f levels of Au form a band edge, spin–orbit coupling mixes them, which can brighten a weak or forbidden transition, though not one that parity forbids.", "The onsets share the error of HSE06's gap. In our tests on 150 semiconductors to which it gave 1 to 4 eV, HSE06 missed the measured gap by 0.3 eV on average, and was up to about 1 eV too narrow in ionic ones.", "The remaining notes are on the crystal's structure and ground state.", "In our tests on compounds of Rh, Ir, Pd, Pt or Au with oxygen or a halogen, the gap in r²SCAN was typically 30 to 50% narrower than HSE06's, which may itself be too wide.", "With spin–orbit coupling a gap in r²SCAN is usually too narrow, so it needn't be nearer the real one than the gap without."], "caution": "Some of these results are doubtful; see the notes after them.", "structure": {"cell": {"a": 8.264}, "sites": [["Au", "4a", 0, 0, 0], ["P", "4b", 0.5, 0.5, 0.5], ["F", "24e", 0.3042, 0, 0]], "relaxed_in": "r²SCAN", "starting_structure": "a calculated one from the Alexandria database"}, "values": {"refractive_index_at_long_wavelengths": 1.39, "electronic_permittivity": 1.94, "refractive_index_at_589_nm": 1.4, "abbe_number": 57, "onset_of_direct_absorption_at_1_per_μm_eV": 4.14, "onset_above_band_gap_eV": 0.72, "onset_of_direct_absorption_at_10_per_μm_eV": 7.41, "direct_absorption_at_589_nm_per_μm": 0, "efficiency_of_an_ideal_solar_cell_0.5_μm_thick_by_direct_absorption_percent": 0.3}, "ground_state": {"method": "r²SCAN", "program": "dft", "energy_above_hull_meV_per_atom": 159, "magnetic_order": "none"}, "notes_on_the_results": {"notes": ["Every transition is moved up by 1.55 eV, which makes the least direct gap 3.43 eV, as in HSE06. That is also its band gap.", "The transition across r²SCAN's least direct gap, at Γ, is forbidden or nearly so: its Kane energy 2|p|²/m is under 0.01 eV. No transition at that point up to 3.0 eV higher has a mean Kane energy of 1 eV.", "Direct absorption that is under 1 per μm, but can still matter in a thick piece, begins at the least direct gap of 3.43 eV.", "Up to 10 eV, the mean ε₂, smoothed by 0.1 eV, has peaks of 0.15 at 4.8 eV and 1.1 at 8.7 eV.", "Spin–orbit coupling, which is left out, narrows the least direct gap by 0.43 eV, and may move the onsets by as much. A solar cell's efficiency could be far from this one."]}, "run_times": {"this_property": ["HSE06 single point (8 atoms, 4×4×4 k-mesh): 6 s on 16 vCPUs (Intel Xeon).", "r²SCAN single point with independent-particle optics (8 atoms, 5×5×5 k-mesh, 62 bands, k·p interpolation between the k-points): 18 s on 4 vCPUs (Intel Xeon).", "r²SCAN single point with independent-particle optics (8 atoms, 5×5×5 k-mesh, 1 k-point for the optics, 13 empty bands): 6 s on 4 vCPUs (Intel Xeon).", "Together these used 3.2 vCPU-minutes."]}}